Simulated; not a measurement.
{"formula": "RbAl(SO4)2", "space_group": "P-3m1", "property": "electric field gradients and quadrupole couplings", "method": {"name": "r²SCAN", "program": "dft", "known_error": "In our tests on 74 crystals, 83 quadrupole couplings of various elements lay typically 10% from the measured ones, and within 25% four times in five, though small ones can be far off."}, "notes": ["The gradients are for atoms at rest. Vzz is the tensor's principal value of largest size. A coupling is the size of eQVzz/h, for the isotope's tabulated quadrupole moment Q (Stone, IAEA, INDC(NDS)-0833, 2021). A site's number counts its element's sites in the structure's order.", "The remaining notes are on the crystal's structure and ground state.", "The gap in r²SCAN is typically 20 to 30% too narrow, by our tests."], "values": {"sites": {"Rb": {"Vzz_1e21_V_per_m2": 2.6, "asymmetry": 0.0, "isotope": "87Rb", "quadrupole_coupling_size_MHz": 8.39, "highest_NQR_line_MHz": 4.2}, "Al": {"Vzz_1e21_V_per_m2": 0.37, "asymmetry": 0.0, "Vzz_axis": "along c", "isotope": "27Al", "quadrupole_coupling_size_MHz": 1.32, "highest_NQR_line_MHz": 0.395}, "S": {"Vzz_1e21_V_per_m2": -3.99, "asymmetry": 0.0, "isotope": "33S", "quadrupole_coupling_size_MHz": 6.69, "highest_NQR_line_MHz": 3.35}, "O1": {"Vzz_1e21_V_per_m2": 13.1, "asymmetry": 0.0, "isotope": "17O", "quadrupole_coupling_size_MHz": 8.11, "highest_NQR_line_MHz": 2.43}, "O2": {"Vzz_1e21_V_per_m2": 15.3, "asymmetry": 0.04, "isotope": "17O", "quadrupole_coupling_size_MHz": 9.47, "highest_NQR_line_MHz": 2.84}}}, "structure": {"cell": {"a": 4.993, "c": 7.994}, "sites": [["Rb", "1a", 0, 0, 0], ["Al", "1b", 0, 0, 0.5], ["S", "2d", "1/3", "2/3", 0.297], ["O", "2d", "1/3", "2/3", 0.1159], ["O", "6i", 0.1727, 0.8273, 0.359]], "relaxed_in": "r²SCAN", "starting_structure": "a calculated one from the Materials Cloud three-dimensional crystals database, as copied in the data set Massive Atomic Diversity"}, "ground_state": {"method": "r²SCAN", "program": "dft", "energy_above_hull_meV_per_atom": 35, "magnetic_order": "none"}, "notes_on_the_results": {"notes": ["By Löwdin's projections, Al's p orbital along the axis of Vzz holds 0.43 electrons, and the two across it 0.41 each on average. These counts move charge from anions to cations, so they compare only between sites with like neighbours, and to about 0.03 electron. In our tests an imbalance of under 0.2 electron followed the gradient poorly.", "The remaining notes are on the crystal's structure and ground state.", "The crystal lies 35 meV per atom above another structure of this formula, one from OQMD in space group P-3."]}, "run_times": {"this_property": ["r²SCAN single point with electric field gradients (12 atoms, 288 k-points): 10 s on 4 vCPUs (AMD EPYC).", "r²SCAN single point (12 atoms, 288 k-points): 10 s on 4 vCPUs (AMD EPYC).", "Together these used 80 vCPU-seconds."]}}